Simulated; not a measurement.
{"formula": "GeSi3", "space_group": "P-4m2", "property": "orbital make-up of the electronic states", "method": {"name": "r²SCAN, with Löwdin's projections of the states", "program": "our DFT code", "known_error": "In our tests on 61 crystals, our DFT code and VASP agreed within 0.05 eV on a centre and 1 point on a share nine times in ten, but another choice of orbitals often changes a share by 10 to 60% of itself, and typically moves a centre by 0.1 eV, or by 0.3 for an early metal's d and 0.7 for a metal's p."}, "notes": ["Our DFT code projects the states on free atoms' orbitals, made orthogonal by Löwdin's method, and our own script averages over energy, so counts and shares are approximate.", "A shell's centre is the mean energy of the middle 80% of its filled states, over all its element's atoms, and its marks are the means around their 10% and 90% points. Its count includes its share of the bonds, so a formally empty shell has one too.", "Energies are from the valence-band top, and states are counted down to −17 eV. A shell may have gaps between its marks, so its centre is a mean and needn't be a level. Weight in a distant band can pull a mark far out, and the centre too.", "The shares of the highest filled and the lowest empty state are means over any states that are degenerate with them. Those within 0.3 eV can differ, since a flatter band nearby can outweigh that state.", "The rest of the states lies in shells that aren't named, such as most elements' outer s, or in no orbital, as between the atoms."], "structure": {"cell": {"a": 3.885, "c": 5.493}, "sites": [["Ge", "1a", 0, 0, 0], ["Si", "1c", 0.5, 0.5, 0.5], ["Si", "2g", 0, 0.5, 0.2549]], "relaxed_in": "r²SCAN", "starting_structure": "an ordered model of a disordered alloy, made by putting other elements into a structure from the Materials Project or the Crystallography Open Database and relaxing it with the learned potential PET-OMat"}, "values": {"filled_shells": {"Ge 4s": {"electrons_per_atom": 1.3, "centre_eV": -9.38, "lower_mark_eV": -11.7, "upper_mark_eV": -5.1}, "Ge 4p": {"electrons_per_atom": 2.8, "centre_eV": -3.62, "lower_mark_eV": -8.5, "upper_mark_eV": -1.3}, "Si 3p": {"electrons_per_atom": 2.8, "centre_eV": -3.76, "lower_mark_eV": -8.8, "upper_mark_eV": -1.4}}, "shares_within_0.3_eV_of_the_valence_band_top_percent": {"Si 3p": 68, "Ge 4p": 29, "the rest": 4}, "shares_within_0.3_eV_of_the_conduction_band_bottom_percent": {"Si 3p": 49, "Ge 4s": 21, "Ge 4p": 8, "the rest": 22}, "shares_of_the_highest_filled_state_percent": {"Si 3p": 68, "Ge 4p": 29, "the rest": 4}, "shares_of_the_lowest_empty_state_percent": {"Si 3p": 55, "Ge 4s": 30, "the rest": 15}}, "ground_state": {"method": "r²SCAN", "program": "our DFT code", "energy_above_hull_meV_per_atom": 8, "magnetic_order": "none"}, "notes_on_the_results": {"notes": ["The remaining notes are on the crystal's structure and ground state.", "At its size, the gap in r²SCAN is typically 20 to 40% too narrow, by our tests, and can be under half the real one."]}, "run_times": {"this_property": ["Our DFT code, r²SCAN single point with density of states (4 atoms, 384 k-points, 1,960-point k-mesh for the density of states): 14 s on 4 vCPUs (AMD EPYC)."]}}